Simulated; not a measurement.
{"step": "Ru(PhEt)(chd)* → Ru(chd)* + PhEt*", "covered_by": "PhEt*, 2 in the cell, or 1.2 a nm²", "abbreviations": {"PhEt": "ethylbenzene, C8H10", "chd": "1,3-cyclohexadiene, C6H8"}, "face": "Ru(10-15)", "about": "Part of a network of reactions for the thermal atomic layer deposition of Ru on itself. The slab was cut from the crystal at rev-vdW-DF2's lattice (a = 2.711, c = 4.276 Å), and is 7.2 Å thick, with its lowest 50% of atoms held. It has narrow (0001) terraces, between steps of both close-packed sorts. In rev-vdW-DF2's tests of this slab with Cl, CO and an adatom, a finer k-mesh than the energies' moved an energy of adsorption by up to 0.01 eV (0.6%), a wider cell (where the site was the same) by 0.01 eV (0.6%), and more held layers by 0.13 eV (7.0%), where the percentages are of those energies' mean size.", "method": "Plane-wave PAW DFT in our DFT code. rev-vdW-DF2 made the structures and vibrations, from starts that learned potentials proposed, and r²SCAN+rVV10, optB88-vdW and RPBE are single points on those structures. optB88-vdW is close kin to rev-vdW-DF2, so their agreement shows little. RPBE has no dispersion, so it binds large fragments too weakly, to the slab and to each other. A star marks what is adsorbed. Energies are electronic, with no zero-point energy unless they say so. PET-MAD ran with D3 dispersion. The slab is Ru100, with its lowest 50 atoms held, in a cell of 1.69 nm² by 25 Å, with a dipole correction. Its k-mesh is 2×2 shifted for structures and 2×2 shifted for energies, which are extrapolated from a Gaussian smearing of 0.2 eV. Each energy had a search for lower electronic states. rev-vdW-DF2's also tested for a magnet, and the other methods have spin only where it found one. In a bond or a structure the slab's atoms are marked (s) and the layer's (l), and z is from the slab's highest atom under the layer alone. Atoms count as bonded within 1.22 times the sum of their covalent radii plus 0.1 Å, and hollows of different stacking aren't told apart. Wavenumbers are with the slab held still, so by the reduced mass the stretch of a bond to one of its atoms is too low, by up to about half where that atom is much the lighter. The layer is held still too, so the stretch of a heavy atom's bond to one of its light atoms can be several times too low. The layer's copies are spectators, and whatever the equation names is added to them. Every structure has that same count, which stay whole on the slab but are arranged anew, and its energy is taken against the layer alone, as its own search arranged it, which needn't be the lowest way. What is added can squeeze the spectators into the rest of a small cell, which can cost more than on a wide face at this coverage. Only a metal atom that is added, bare or in a complex, may bond to spectators, and not if one of its ligands is their like. Any other bond to one counts as another species, and so as another step. Whether such a layer would form, or last at a process's temperature, isn't tested here. Each reactant and product is at its lowest found, in a cell of its own with the whole layer. But Ru(PhEt)(chd)* was sought by landing the free molecule, so a lower form may lie behind a barrier. A path may pass through such a form, and the values still count from the given one.", "the_layer_alone_in_rev-vdW-DF2": {"copies_by_their_bonds": {"C to 1 Ru (×5)": 2}}, "search": "The learned potential PET-MAD began 32 scans, tried tops in 64 further arrangements of the spectators, and refined the lowest. DFT tried 3 of its lowest paths, and a lower one may exist. Moves between sites, of the spectators too, are taken to be faster than the step.", "known_errors": ["Against 15 barriers of small molecules on Ru, Rh, Ir and NiAl, derived from measurements (three are those of functionals that match molecular beams, one of them RPBE), the mean absolute error was 0.41 eV (46% of the mean size) in rev-vdW-DF2, 0.50 (55%) in r²SCAN+rVV10, 0.35 (39%) in optB88-vdW and 0.16 (18%) in RPBE. On average rev-vdW-DF2 put the 7 from the gas 0.56 eV (77%) too low, the 5 splittings on the surface 0.29 eV (31%) too low and the 3 recombinations 0.28 eV (22%) too high. In rev-vdW-DF2, 29 differences between them of over 0.2 eV (0.87 on average) were 58% off, and 86% had the right sign. So rev-vdW-DF2 missed our pass mark (0.2 eV and 25%, with differences under 50% off and 85% right in sign). RPBE met it. Trends between faces are barely tested. No measured case had a halogen, a precursor or a large ligand, or was on Mo or a silicide.", "In all 26 whole reactions that were checked against tabulated enthalpies (of metal halides, carbonyls and RuO₄), all four methods put the way from the gaseous precursor to the film too far uphill, by a mean 1.6 to 1.9 eV a molecule (47% to 57% of the mean size). Their spread doesn't show this error, and how it's shared among the steps is unknown.", "That check is of clean faces. Among spectators only two values were checked, water's binding among O on Ru and CO's barrier to burning among O on Rh (with 0.44 of a layer, against the measured 0.5), and the mean absolute error was 0.18 eV (20% of the mean size) in rev-vdW-DF2, 0.33 (37%) in r²SCAN+rVV10, 0.18 (21%) in optB88-vdW and 0.27 (30%) in RPBE. These are too few for a pass.", "A lower arrangement may exist. A fragment that is no step's reactant has seldom had such a start.", "Of 161 random states and tops on covered faces, a search twice as long from another seed found one lower by over 0.1 eV for 29 (18%), by 1.12 eV at most, and only a higher one for 25. It found one for 1 of the 2 that had none.", "In 14 random cases with no spin in the narrower cells, VASP's r²SCAN+rVV10 gave the saddles' heights over their two ends within 0.008 eV of this program's on average (1.0% of their mean size), and 0.04 eV at worst."], "outcome": "The top is a saddle that was converged on DFT's forces, with a negative curvature along its mode. DFT relaxations from its two sides gave the structures before and after it. Those could stop at 0.05 eV/Å, so either may be a shelf and no true minimum.", "top_above_the_reactants_eV": {"covered": {"rev-vdW-DF2": 0.55, "r²SCAN+rVV10": 0.6, "optB88-vdW": 0.44, "RPBE": 0.13, "range": "0.47 eV, 109% of their mean size (0.16 eV without RPBE)"}, "clean": {"rev-vdW-DF2": 0.14, "r²SCAN+rVV10": 0.16, "optB88-vdW": 0.07, "RPBE": 0.07}}, "top_above_the_free_molecule_eV": {"covered": {"rev-vdW-DF2": -4.77, "r²SCAN+rVV10": -5.26, "optB88-vdW": -4.77, "RPBE": -1.43, "range": "3.83 eV, 94% of their mean size (0.49 eV without RPBE)", "signs": "agree"}, "clean": {"rev-vdW-DF2": -5.4, "r²SCAN+rVV10": -6.05, "optB88-vdW": -5.3, "RPBE": -2.34}}, "rise_of_the_top_from_the_clean_face_eV": {"rev-vdW-DF2": 0.63, "r²SCAN+rVV10": 0.79, "optB88-vdW": 0.53, "RPBE": 0.91, "range": "0.38 eV, 53% of their mean size (0.26 eV without RPBE)", "signs": "agree"}, "entrance": "PET-MAD pressed the molecule through the layer onto the slab and lifted it off in several ways, and DFT relaxed only the highest point of the lowest one or two, with the height of its centre held and springs that keep its bonds from stretching far, which can raise it. A point whose layer then moved by over 0.8 Å is passed over, so the easiest way in may be lower. It lay 4.9 Å from the slab, and at -0.33 eV against the free molecule in rev-vdW-DF2. So no clear barrier over the gas was seen, but the potential may hide one further in. The layer moved by up to 0.5 Å in that relaxation, so a point further in may lie higher.", "rates": {"about": "By transition-state theory, at kT/h over the highest in free energy of the top and the two sides, with no tunnelling, diffusion or count of equivalent paths. Where two fragments meet, a constant is per site, and is to be multiplied by both coverages. The adsorbate's atoms vibrate harmonically on a rigid slab, with imaginary modes and those under 50 cm⁻¹ raised to that, which understates the entropy of what is loosely bound. They leave out the layer's own vibrations and the entropy of its arrangements. The products apart have no energy here, so no rise to them is counted.", "°C": [200, 300, 400], "forward": {"rev-vdW-DF2_zero_point_change_to_the_top_eV": -0.01, "rev-vdW-DF2_prefactor_over_the_top_at_300_°C_per_s": "9.8e+12", "log10_rate_constant_per_s": {"rev-vdW-DF2": [7.2, 8.2, 9.0], "r²SCAN+rVV10": [6.7, 7.9, 8.7], "optB88-vdW": [8.4, 9.2, 9.8], "RPBE": [11.7, 11.9, 12.1], "range": [5.0, 4.0, 3.4], "range_without_RPBE": [1.7, 1.3, 1.1]}}, "from_the_gas": {"about": "Of an ideal gas that is trapped at every collision, and then either leaves or takes this step, on 15 sites a nm². It assumes a free way to where the path begins, which may be a ready hole in the layer, so the real chance may be orders of magnitude lower.", "collisions_per_site_and_s_at_10_Pa": [4800.0, 4300.0, 4000.0], "log10_chance_per_collision_if_the_way_in_is_free": {"rev-vdW-DF2": [0.0, 0.0, 0.0], "r²SCAN+rVV10": [0.0, 0.0, 0.0], "optB88-vdW": [0.0, 0.0, 0.0], "RPBE": [0.0, 0.0, 0.0], "range": [0.0, 0.0, 0.0], "range_without_RPBE": [0.0, 0.0, 0.0]}}}, "in_rev-vdW-DF2": {"apart": {"Ru(PhEt)(chd)*": "Ru to 5 Ru; C to 1 Ru (×9)"}, "along_the_path": {"before": {"eV_against_the_top_on_the_structures_mesh": -0.29, "parting_Ru1–C16_Å": 2.53, "bonded": "Ru to 5 Ru; C to 1 Ru (×8); C to 2 Ru"}, "top": {"eV_against_the_top_on_the_structures_mesh": 0.0, "parting_Ru1–C16_Å": 3.3, "bonded": "Ru to 5 Ru; C to 1 Ru (×6); C to 2 Ru"}, "after": {"eV_against_the_top_on_the_structures_mesh": -0.35, "parting_Ru1–C16_Å": 3.55, "bonded": "Ru to 5 Ru; C to 1 Ru (×6); C to 2 Ru"}}, "at_the_top": {"bonds_to_the_slab_Å": {"Ru1–Ru(s)": [2.54, 2.54, 2.56, 2.6, 2.64], "C9–Ru(s)": [2.2], "C10–Ru(s)": [2.33], "C12–Ru(s)": [2.18], "C14–Ru(s)": [2.17], "C18–Ru(s)": [2.23], "C20–Ru(s)": [2.14], "C32–Ru(s)": [2.29, 2.42]}, "own_bonds_Å": {"C2–C6": 1.52, "C6–C9": 1.51, "C9–C10": 1.43, "C10–C12": 1.46, "C12–C14": 1.43, "C14–C16": 1.44, "C9–C18": 1.43, "C16–C18": 1.44, "Ru1–C22": 2.4, "C20–C22": 1.45, "Ru1–C24": 2.13, "C22–C24": 1.44, "C24–C26": 1.52, "C26–C29": 1.54, "C20–C32": 1.45, "C29–C32": 1.53}, "bader_charge_e": -0.79, "bader_charges_e": {"Ru1": 0.12, "C2": 0.01, "C6": 0.06, "C9": -0.08, "C10": -0.1, "C12": -0.11, "C14": -0.11, "C16": -0.11, "C18": -0.11, "C20": -0.12, "C22": -0.14, "C24": -0.15, "C26": 0.05, "C29": 0.04, "C32": -0.19}, "work_function_eV": {"the_layer_alone": 3.91, "with_it": 3.49}, "wavenumbers_cm-1": "38 60 77 80 102 108 115 125 150 168 170 205 209 210 236 254 279 306 316 348 378 395 433 487 501 513 520 538 556 598 680 703 706 723 738 747 758 791 803 839 842 848 854 875 904 926 963 965 978 980 1001 1034 1051 1054 1067 1099 1103 1110 1157 1168 1183 1222 1253 1254 1271 1301 1304 1313 1330 1352 1359 1360 1363 1393 1400 1415 1426 1431 1433 1441 1454 2720 2738 2872 2885 2889 2900 2922 2951 2961 2971 2977 2986 2996 3045 3062 3067 3103 3116", "to_the_nearest_spectators_Å": ["H13–H(l) 1.91", "H15–H(l) 1.94"], "structure_Å": "Ru1 0.00 0.00 0.59; C2 -4.43 -6.19 2.76; H3 -4.14 -7.18 3.17; H4 -5.27 -5.81 3.37; H5 -4.80 -6.34 1.73; C6 -3.25 -5.24 2.79; H7 -2.90 -5.12 3.84; H8 -2.38 -5.70 2.26; C9 -3.48 -3.86 2.23; C10 -4.76 -3.32 1.90; H11 -5.62 -3.99 1.86; C12 -5.01 -1.89 1.98; H13 -6.01 -1.55 2.25; C14 -3.91 -0.99 2.10; H15 -4.00 -0.02 2.60; C16 -2.59 -1.55 1.92; H17 -1.73 -0.89 2.06; C18 -2.38 -2.96 2.06; H19 -1.36 -3.32 2.24; C20 1.57 2.41 1.99; H21 2.53 2.90 2.15; C22 1.47 0.98 2.21; H23 2.41 0.43 2.37; C24 0.22 0.40 2.66; H25 0.32 -0.55 3.21; C26 -0.78 1.39 3.24; H27 -0.41 1.70 4.24; H28 -1.75 0.91 3.41; C29 -0.96 2.64 2.37; H30 -1.64 2.42 1.53; H31 -1.45 3.43 2.97; C32 0.36 3.19 1.82; H33 0.53 4.28 2.01; Ru(s) -0.80 1.19 -1.51; Ru(s) 0.57 -1.32 -1.51; Ru(s) -2.07 -1.11 -0.62; Ru(s) 1.16 2.23 -0.10; Ru(s) 2.45 -0.17 -0.13; Ru(s) -3.30 -3.40 0.09; Ru(s) -4.63 -0.96 0.05; Ru(s) 0.00 4.60 -0.12; H(l) -7.24 -2.71 3.14; H(l) -3.79 1.81 2.00"}}, "notes": ["On the clean face, the Ru–C distance is already 2.58 Å in the minimum before the saddle, which is past what counts as a bond. "], "doubts": ["Some of these results are doubtful; see the notes after them."], "notes_on_the_results": {"doubts": ["Ru(PhEt)(chd)* has a ring that lies on the surface, and holds its Ru by only one carbon, so it's well on the way to splitting.", "Ru(PhEt)(chd)* on the clean face is 0.23 eV higher in rev-vdW-DF2 in the lowest pose found with no bond past the usual limit.", "Ru(PhEt)(chd)* on the clean face has a ring that lies on the slab, and holds its Ru by only one carbon, so it's well on the way to splitting.", "In rev-vdW-DF2 1 of 3 starts of Ru(PhEt)(chd)* on the clean face didn't stay as they were. The lowest of those became Ru(PhEt)* + chd*, 0.43 eV above the given state, which may be short-lived.", "On a rigid slab the saddle has no imaginary mode, so its lowest one is left out of the rates."]}, "run_times": ["a search for a fragment's layers with the learned potential PET-MAD (190 atoms): 4,506 s on 16 vCPUs (AMD EPYC).", "anneals by molecular dynamics, and relaxations with a learned potential, and not DFT (136 atoms): 120 s on one shared H100.", "relaxations with a learned potential, and not DFT (136 atoms): 1 s on one shared H100.", "rev-vdW-DF2 relaxation of a slab in our DFT code, 4 runs (136 atoms): 433 to 1,230 s each on 16 vCPUs (AMD EPYC).", "rev-vdW-DF2 single point on a slab in our DFT code, with a search for lower electronic states, 4 runs (136 to 169 atoms): 95 to 757 s each on 16 vCPUs (AMD EPYC, Intel Xeon).", "a search for a fragment's poses with the learned potential PET-MAD (133 atoms): 1,886 s on 16 vCPUs (AMD EPYC).", "a search for a step's saddles with the learned potential PET-MAD, 2 runs (133 to 169 atoms): 1,366 to 3,024 s each on 16 vCPUs (AMD EPYC, Intel Xeon).", "a search for a fragment's poses among spectators with the learned potential PET-MAD (169 atoms): 3,381 s on 16 vCPUs (Intel Xeon).", "rev-vdW-DF2 search for a saddle and its ends in our DFT code, with the learned potential PET-MAD choosing the steps (169 atoms): 4,149 s on 16 vCPUs (AMD EPYC).", "r²SCAN+rVV10 single point on a slab in our DFT code, with a search for lower electronic states, 2 runs (136 to 169 atoms): 421 to 467 s each on 16 vCPUs (AMD EPYC, Intel Xeon).", "optB88-vdW single point on a slab in our DFT code, with a search for lower electronic states, 2 runs (136 to 169 atoms): 86 to 88 s each on 16 vCPUs (AMD EPYC).", "RPBE single point on a slab in our DFT code, with a search for lower electronic states, 2 runs (136 to 169 atoms): 132 to 168 s each on 16 vCPUs (Intel Xeon).", "rev-vdW-DF2 force constants of an adsorbate by finite differences in our DFT code, 6 runs (169 atoms): 1,138 to 4,068 s each on 16 vCPUs (AMD EPYC, Intel Xeon)."]}